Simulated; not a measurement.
{"formula": "CaY2Ni9", "space_group": "R-3m", "property": "relaxed structure and formation energy", "method": {"name": "r²SCAN", "program": "dft", "known_error": "On magnetic metals in our tests, it missed measured formation enthalpies by 0.08 eV per atom and volumes by 2% on average. Its competing phases and elements may have used any of our builds. Put on one zero, their energies agreed within 0.13 meV per atom in nine of ten, but about one magnetic run in fifty ended in another state."}, "notes": ["A learned potential took the relaxation's first steps, and DFT finished it. No distortion of lower symmetry was looked for, except any that an order of spins or orbitals brings, so the crystal may be unstable against one.", "The hull is built from a list of measured and predicted phases of these elements, in the same method. Most of those were relaxed by a learned potential and then loosely by DFT, which in a few left the potential's cell as it was.", "In our tests the cohesive energies of 22 transition metals missed by 0.4 eV per atom on average, and a compound carries its elements' errors in proportion.", "The states at the Fermi level are averaged over about 0.1 eV.", "A label such as Ni1 counts that element's sites, in the structure's order.", "The formation energy is relative to fcc Ca, hcp Y (ferromagnetic in r²SCAN, unlike the real metal; the moments lower that metal by about 40 meV per Y atom) and ferromagnetic fcc Ni."], "caution": "Some of these results are doubtful; see the notes after them.", "structure": {"cell": {"a": 4.949, "c": 24.018}, "sites": [["Ca", "3a", 0, 0, 0], ["Y", "6c", 0, 0, 0.138], ["Ni", "3b", 0, 0, 0.5], ["Ni", "6c", 0, 0, 0.3328], ["Ni", "18h", 0.1663, 0.8337, 0.2519]], "relaxed_in": "r²SCAN", "before_relaxation": {"source": "a calculated one from the Open Quantum Materials Database", "space_group": "R-3m", "cell": {"a": 4.969, "c": 24.139}, "sites": [["Ca", "3a", 0, 0, 0], ["Y", "6c", 0, 0, 0.1382], ["Ni", "3b", 0, 0, 0.5], ["Ni", "6c", 0, 0, 0.3327], ["Ni", "18h", 0.166, 0.834, 0.2512]]}}, "values": {"formation_energy_eV_per_atom": -0.262, "energy_above_hull_meV_per_atom": 22, "cohesive_energy_eV_per_atom": 4.61, "band_gap_eV": 0.0, "states_at_fermi_level_per_eV_per_atom": 0.69, "unenhanced_sommerfeld_coefficient_mJ_per_K2_per_mol_of_atoms": 1.62, "density_g_per_cm3": 7.3, "volume_Å3_per_atom": 14.15, "magnetic_order": "ferromagnetic", "kind_of_order_is_decided_in_this_method": true, "net_moment_μB_per_formula_unit": 2.31, "dimensions_of_bonding": 3, "is_polar": false, "nearest_neighbours_Å": {"Ni–Ni": 2.41, "Y–Ni": 2.82, "Ca–Ni": 2.86}, "neighbours": {"Ca": "18 Ni (6 at 2.86 and 12 at 3.15 Å) and 2 Y at 3.31 Å", "Y": "12 Ni (6 at 2.82, 3 at 2.94 and 3 at 3.08 Å), 3 Y at 3.17 Å and 1 Ca at 3.31 Å", "Ni1": "6 Ni at 2.50 Å and 6 Y at 2.94 Å [icosahedron]", "Ni2": "9 Ni (3 at 2.41, 3 at 2.44 and 3 at 2.86 Å) and 3 Ca at 2.86 Å", "Ni3": "7 Ni at 2.41 to 2.50 Å, 3 Y (2 at 2.82 and 1 at 3.08 Å) and 2 Ca at 3.15 Å [icosahedron]"}, "lowest_mixture_of_other_formulas": [{"formula": "Y5Ni19", "space_group": "R-3m", "share_of_atoms": 0.667, "formation_energy_eV_per_atom": -0.325, "structure_is_by_analogy": true}, {"formula": "CaNi", "space_group": "R-3m", "share_of_atoms": 0.167, "formation_energy_eV_per_atom": -0.114, "structure_is_from": "Alexandria"}, {"formula": "YNi5", "space_group": "P6/mmm", "share_of_atoms": 0.167, "formation_energy_eV_per_atom": -0.292, "structure_is_from": "the Materials Project"}], "energy_above_that_mixture_meV_per_atom": 22}, "notes_on_the_results": {"notes": ["Another structure of this formula, one built by analogy with a form of Pr₂MgNi₉, in space group R3m, lies 16 meV per atom below the crystal. That structure has a formation energy of −0.278 eV per atom and 14.1 Å³ per atom, and is listed with 12 atoms in its primitive cell. On its own mesh of k-points, that structure's gap is zero in r²SCAN.", "The relaxed crystal is itself among the listed phases, one from OQMD.", "DFT often gives a metal weak moments that the real one lacks, so this one's may not be real."]}, "run_times": {"relaxation_and_ground_state": ["The learned potential PET-OMat, first guess at the structure, which DFT may not use (12 atoms): 9 s on 4 vCPUs (AMD EPYC).", "r²SCAN single point, 9 runs (12 atoms): from 19 s (256 k-points, light settings) to 1.8 min (256 k-points, spin-polarised, light settings) on 4 vCPUs (Intel Xeon), summing to 8.1 min.", "r²SCAN single point, 10 runs (spin-polarised): from 11 s to 74 s (both of those: 24 atoms, 128 k-points, light settings) on 16 vCPUs, summing to 4.8 min.", "r²SCAN relaxation, 3 runs (spin-polarised): from 25 s (24 atoms, 128 k-points, 6 steps) to 69 s (24 atoms, 256 k-points, 4 steps) on 16 vCPUs, summing to 2.0 min.", "r²SCAN single point (24 atoms, 128 k-points, spin-polarised, light settings): 2.3 min on 16 vCPUs (Intel Xeon).", "r²SCAN single point with band energies (12 atoms, 512 k-points, bands at 150 k-points, spin-polarised): 55 s on 16 vCPUs (Intel Xeon).", "Together these used 3.2 vCPU-hours."]}}